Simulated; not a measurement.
{"formula": "Li3Sr2NbN4", "space_group": "Pnnm", "property": "dielectric response", "method": {"name": "r²SCAN perturbation theory, at 0 K", "program": "dft", "known_error": "In our tests against measurements, in r²SCAN, electronic permittivities over 5, in transition metals' compounds, were typically 16% too high (12 crystals), and static ones under 20 in those compounds were 13% off (10, mostly measured at room temperature)."}, "notes": ["The indices and the reflectance, at normal incidence, hold well below the gap and above the vibrations, and the polarisability is by Clausius and Mossotti's relation. A single permittivity is a mean over directions, and the single index and the reflectance follow from the mean electronic permittivity. The principal indices are listed lowest first, and the birefringence is their spread.", "Tensors have x along a and y in the plane of a and b, and a Born tensor is that of the atom at its site's listed position, with a row for each direction of the field. An element's sites are numbered in the structure's order.", "The listed frequencies are harmonic, at Γ and transverse, with each degenerate set given once. Stability away from Γ wasn't calculated.", "The remaining notes are on the crystal's structure and ground state.", "The gap in r²SCAN is typically 20 to 30% too narrow, by our tests."], "caution": "Some of these results are doubtful; see the notes after them.", "structure": {"cell": {"a": 8.688, "b": 8.96, "c": 6.982}, "sites": [["Li", "4g", 0.2036, 0.4208, 0], ["Li", "8h", 0.0198, 0.3658, 0.2397], ["Sr", "4e", 0, 0, 0.2602], ["Sr", "4g", 0.2403, 0.7518, 0], ["Nb", "4g", 0.2864, 0.1368, 0], ["N", "4g", 0.0743, 0.2211, 0], ["N", "4g", 0.4538, 0.2822, 0], ["N", "8h", 0.1975, 0.5189, 0.2649]], "relaxed_in": "r²SCAN", "starting_structure": "a calculated one from the Materials Project"}, "values": {"static_permittivity": 16.5, "electronic_permittivity": 5.23, "ionic_permittivity": 11.3, "refractive_index": 2.29, "principal_refractive_indices": [2.248, 2.299, 2.31], "birefringence": 0.062, "reflectance_below_the_gap": 0.153, "electronic_polarisability_Å3_per_formula_unit": 19.0, "static_permittivity_tensor": [[15.1, 0, 0], [0, 14.9, 0], [0, 0, 19.6]], "electronic_permittivity_tensor": [[5.34, 0, 0], [0, 5.06, 0], [0, 0, 5.29]], "born_charges_e": [{"site": "Li1", "mean": 1.02, "tensor": [[0.71, -0.04, 0], [-0.08, 1.15, 0], [0, 0, 1.21]]}, {"site": "Li2", "mean": 0.9, "tensor": [[1.0, 0.02, -0.31], [0.16, 0.88, 0.14], [-0.14, 0.21, 0.84]]}, {"site": "Sr1", "mean": 2.3, "tensor": [[2.24, 0.02, 0], [0.41, 2.44, 0], [0, 0, 2.21]]}, {"site": "Sr2", "mean": 2.66, "tensor": [[2.89, -0.07, 0], [0.04, 2.42, 0], [0, 0, 2.67]]}, {"site": "Nb", "mean": 2.89, "tensor": [[3.36, 0.23, 0], [0.32, 2.48, 0], [0, 0, 2.82]]}, {"site": "N1", "mean": -2.67, "tensor": [[-3.91, 0.67, 0], [0.26, -2.12, 0], [0, 0, -1.99]]}, {"site": "N2", "mean": -2.85, "tensor": [[-3.39, -1.27, 0], [-1.04, -3.19, 0], [0, 0, -1.98]]}, {"site": "N3", "mean": -2.57, "tensor": [[-1.94, -0.06, -0.01], [-0.08, -2.46, -0.79], [0, -0.94, -3.31]]}], "infrared_active_frequencies_cm-1": [64, 86, 97, 105, 119, 124, 128, 129, 157, 170, 186, 200, 210, 221, 249, 263, 278, 312, 313, 332, 349, 358, 358, 362, 365, 370, 390, 412, 412, 426, 453, 460, 471, 493, 516, 524, 524, 538, 604, 612, 660, 675, 678, 784, 797], "permittivity_that_each_adds": [0.18, 2.78, 0.0, 0.13, 0.36, 0.14, 1.42, 0.71, 0.4, 0.02, 0.37, 0.03, 0.88, 0.03, 0.07, 0.04, 0.25, 0.09, 0.01, 0.06, 0.02, 0.11, 0.14, 0.27, 0.56, 0.03, 0.06, 0.01, 0.0, 0.02, 0.13, 0.07, 0.07, 0.29, 0.01, 0.18, 0.02, 0.0, 0.57, 0.02, 0.43, 0.02, 0.3, 0.0, 0.01], "other_optical_frequencies_cm-1": [56, 67, 68, 70, 101, 103, 104, 107, 114, 127, 128, 132, 135, 136, 150, 152, 155, 161, 169, 198, 199, 204, 212, 224, 245, 255, 263, 270, 280, 280, 283, 284, 303, 327, 328, 333, 338, 342, 361, 362, 366, 392, 398, 404, 408, 422, 426, 427, 430, 436, 449, 451, 458, 458, 471, 480, 488, 502, 514, 529, 533, 534, 540, 599, 642, 647, 651, 665, 671, 721, 782, 802], "highest_polar_longitudinal_frequency_cm-1": 801}, "ground_state": {"method": "r²SCAN", "program": "dft", "energy_above_hull_meV_per_atom": 0, "magnetic_order": "none"}, "notes_on_the_results": {"notes": ["The k-mesh may be coarse for the vibrations. It wasn't refined further, since a small error in their forces would change the static permittivity by under 4%.", "Of the 11.3 that the ions add to the mean permittivity, 2.78 comes from the vibration at 86 cm⁻¹ (kinetic energy 78% Sr and 10% N) and 1.42 from that at 128 cm⁻¹ (62% Sr, 17% N and 15% Nb). The lowest vibration that adds 0.1 or more is at 64 cm⁻¹ (83% Sr and 11% Li), and adds 0.18. The polar vibrations' mean frequency, weighted by what each adds and taken over inverse squares, is 130 cm⁻¹.", "The lowest optical vibration's kinetic energy is 93% Sr, and the highest one's 95% N.", "The structure's symmetry forbids piezoelectricity."]}, "run_times": {"this_property": ["r²SCAN DFPT Γ-point phonons, permittivity and Born charges with their ground state (40 atoms, 36 k-points, further k-points of its own for the field's response): 3.6 min on 16 vCPUs (Intel Xeon)."]}}